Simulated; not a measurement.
{"formula": "Nb6AuIn", "space_group": "Pm-3", "property": "electric field gradients and quadrupole couplings", "method": {"name": "r²SCAN", "program": "dft", "known_error": "In our tests on 74 crystals, 83 quadrupole couplings of various elements lay typically 10% from the measured ones, and within 25% four times in five, though small ones can be far off."}, "notes": ["The gradients are for atoms at rest. Vzz is the tensor's principal value of largest size. A coupling is the size of eQVzz/h, for the isotope's tabulated quadrupole moment Q (Stone, IAEA, INDC(NDS)-0833, 2021).", "Spin–orbit coupling is left out, which can move the gradients at and beside Au and In. In our tests it moved some heavy elements' by next to nothing, and Bi's in Bi₂Se₃ by over half."], "structure": {"cell": {"a": 5.259}, "sites": [["Nb", "6f", 0.2437, 0, 0.5], ["Au", "1a", 0, 0, 0], ["In", "1b", 0.5, 0.5, 0.5]], "relaxed_in": "r²SCAN", "starting_structure": "a calculated one, made by putting other elements into a structure from the Materials Project or the Crystallography Open Database and relaxing it with the learned potential PET-OMat"}, "values": {"sites": {"Nb": {"Vzz_1e21_V_per_m2": 8.13, "asymmetry": 0.36, "Vzz_axis": "along ⟨100⟩ (towards a neighbouring Nb)", "isotope": "93Nb", "quadrupole_coupling_size_MHz": 62.9, "highest_NQR_line_MHz": 10.4}, "Au": {"Vzz_1e21_V_per_m2": 0.0}, "In": {"Vzz_1e21_V_per_m2": 0.0}}}, "ground_state": {"method": "r²SCAN", "program": "dft", "energy_above_hull_meV_per_atom": 34, "magnetic_order": "none"}, "notes_on_the_results": {"notes": ["By Löwdin's projections, Nb's d orbitals hold 4.37 electrons, and dxy + dx²−y² − (dxz + dyz)/2 − dz² is −0.20, with z along the axis of Vzz. These counts move charge from anions to cations, so they compare only between sites with like neighbours, and to about 0.03 electron. A positive imbalance makes Vzz more positive, but uneven p orbitals, which aren't counted, often outweigh it."]}, "run_times": {"this_property": ["r²SCAN single point with electric field gradients (8 atoms, 2,662 k-points): 7 s on 16 vCPUs (AMD EPYC).", "r²SCAN single point with electric field gradients (8 atoms, 1,372 k-points): 15 s on 4 vCPUs (AMD EPYC).", "r²SCAN single point (8 atoms, 686 k-points): 12 s on 4 vCPUs (AMD EPYC).", "Together these used 3.7 vCPU-minutes."]}}